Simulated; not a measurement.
{"formula": "Al6Ge5", "space_group": "R-3c", "property": "lattice thermal conductivity", "of": {"temperature_K": 600}, "method": {"name": "the phonons' Boltzmann equation with three-phonon, four-phonon and isotope scattering, and wave-like tunnelling between branches, on forces from r²SCAN", "program": "The DFT code, phono3py 4.13 and FourPhonon 1.3, with our own scripts for the force constants", "known_error": "In our test of r²SCAN near 300 K on 7 crystals with such strongly damped phonons, it was typically a factor of 1.4 from the measured value, and mostly too low."}, "notes": ["The conductivity is a mean over directions, for the perfect lattice as it is at 0 K, whether or not that survives to this temperature.", "The force constants were fitted to the forces in 64 randomly displaced supercells, with Born charges found by perturbation theory with r²SCAN.", "The strongest bonds set the cubic forces' share, which says little of a loosely held atom.", "The carriers' medians are weighted by the heat that each mode carries, and that of the free path needn't be the product of the other two. These medians follow whichever modes still carry the heat, so more scattering can raise them.", "Branches are counted from the lowest at each wavevector.", "The phonons' mesh has 375 wavevectors, and a listed mode's share of the heat is that of all its equivalent wavevectors together. The modes nearest Γ also stand for the longer waves that the mesh misses, so their shares, and those of the lowest frequencies, depend on the mesh. The four-phonon rates are sampled at random, so the lifetime and share of a mode that is scattered mostly that way can be far off.", "Tunnelling between branches is in the conductivity, and is left out of the shares of the heat and of the medians.", "The grains' walls are taken to scatter every phonon. The values by axis within one grain have the bulk crystal's tunnelling.", "An element's sites are numbered in the order in which the structure lists them.", "Wavevectors q are in the reciprocal axes of the conventional cell."], "caution": "Some of these results are doubtful; see the notes after them.", "structure": {"cell": {"a": 11.456, "c": 11.665}, "sites": [["Al", "36f", 0.0763, 0.2388, 0.4091], ["Ge", "12c", 0, 0, 0.1435], ["Ge", "18e", 0.3498, 0, 0.25]], "relaxed_in": "r²SCAN", "starting_structure": "a calculated one from the Materials Project"}, "values": {"conductivity_W_per_m_K": 3.0, "conductivity_by_axis_W_per_m_K": {"a": 2.9, "b": 2.9, "c": 3.3}, "isotopically_pure_conductivity_W_per_m_K": 3.1, "conductivity_in_100_nm_grains_W_per_m_K": 1.8, "conductivity_by_axis_within_one_100_nm_grain_W_per_m_K": {"a": 1.8, "b": 1.8, "c": 1.9}, "frequency_below_which_heat_is_carried_in_100_nm_grains_cm-1": {"50%": 50, "90%": 118}, "percent_of_heat_by_the_lowest_three_branches_in_100_nm_grains": 68, "lattice_thermal_diffusivity_mm2_per_s": 1.5, "isochoric_heat_capacity_MJ_per_m3_K": 2.01, "heat_carriers": {"median_free_path_nm": 73, "median_speed_km_per_s": 3.0, "median_lifetime_ps": 20, "percent_of_heat_capacity_that_carries_half_the_heat": 0.25}, "frequency_below_which_heat_is_carried_cm-1": {"50%": 39, "90%": 96}, "percent_of_heat_by_frequency_cm-1": {"0 to 40": 50, "40 to 60": 27, "60 to 80": 10, "80 to 100": 4, "100 to 120": 3, "120 to 140": 2, "over 140": 3}, "percent_of_heat_by_branch": {"1": 23, "2": 35, "3": 23, "4": 5, "5": 1, "6": 0, "7 to 66": 13}, "modes_that_carry_the_most_heat": [{"branch": 3, "at": "q = (1/5, 0, 0)", "equivalent_wavevectors": 6, "frequency_cm-1": 39, "speed_km_per_s": 5.7, "lifetime_ps": 26, "percent_of_heat": 8.8}, {"branch": 2, "at": "q = (1/5, 0, 0)", "equivalent_wavevectors": 6, "frequency_cm-1": 22, "speed_km_per_s": 3.1, "lifetime_ps": 65, "percent_of_heat": 6.7}, {"branch": 3, "at": "q = (0, 0, 1/5)", "equivalent_wavevectors": 2, "frequency_cm-1": 36, "speed_km_per_s": 6.1, "lifetime_ps": 46, "percent_of_heat": 5.3}, {"branch": 2, "at": "q = (0, 1/5, 1/5)", "equivalent_wavevectors": 6, "frequency_cm-1": 31, "speed_km_per_s": 3.3, "lifetime_ps": 54, "percent_of_heat": 5.1}, {"branch": 2, "at": "q = (1/5, 0, 1/5)", "equivalent_wavevectors": 6, "frequency_cm-1": 31, "speed_km_per_s": 3.3, "lifetime_ps": 54, "percent_of_heat": 5.0}, {"branch": 1, "at": "q = (1/5, 0, 0)", "equivalent_wavevectors": 6, "frequency_cm-1": 20, "speed_km_per_s": 2.9, "lifetime_ps": 54, "percent_of_heat": 4.7}, {"branch": 3, "at": "q = (1/5, 0, 1/5)", "equivalent_wavevectors": 6, "frequency_cm-1": 50, "speed_km_per_s": 5.2, "lifetime_ps": 18, "percent_of_heat": 4.1}, {"branch": 3, "at": "q = (0, 1/5, 1/5)", "equivalent_wavevectors": 6, "frequency_cm-1": 50, "speed_km_per_s": 5.2, "lifetime_ps": 14, "percent_of_heat": 3.4}], "heat_capacity_weighted_anharmonic_linewidth_percent_of_frequency": 4.3, "cubic_forces_at_classical_thermal_displacements_percent_of_harmonic": 30, "four_phonon_percent_of_heat_carrying_phonons_scattering": 17, "tunnelling_percent_of_conductivity": 11}, "ground_state": {"method": "r²SCAN", "program": "dft", "energy_above_hull_meV_per_atom": 47, "magnetic_order": "none"}, "notes_on_the_results": {"notes": ["The conductivity would be 20% higher without four-phonon scattering, and unchanged in the relaxation-time approximation.", "Our own correction for the longest sound waves, which phono3py's mesh samples poorly, gives 18% of the conductivity.", "Tunnelling isn't calculated again for the mean values without four-phonon scattering, with one isotope of each element and in grains, but is held at 0.33 W/(m K).", "By the fitted force constants, the lowest optical mode at Γ is 57 cm⁻¹, with 65% of its kinetic energy on Ge (47% on Ge2 and 18% on Ge1) and 35% on Al; and the lowest mode of the waves that double the cell, at q = (0, 1/2, 1), is 56 cm⁻¹, with 61% of its kinetic energy on Ge (46% on Ge2 and 14% on Ge1) and 39% on Al.", "At 600 K its phonons are strongly damped. Heat then also shifts their frequencies, which is left out, and can change the value by a third or more.", "A separate calculation of its harmonic spectrum, by frozen waves, found no imaginary mode at its own wavevectors.", "The remaining notes are on the crystal's structure and ground state.", "At its size, the gap in r²SCAN is typically 20 to 40% too narrow, by our tests, and can be under half the real one."]}, "run_times": {"this_property": ["Drawing of randomly displaced supercells: 2 s on 4 vCPUs (Intel Xeon).", "r²SCAN single point, 68 runs: from 10 s (66 atoms, 6 k-points) to 55 s (110 atoms, 12 k-points) on 16 vCPUs (AMD EPYC), summing to 21 min.", "r²SCAN DFPT permittivity and Born charges with their ground state (22 atoms, 54 k-points, 250-point k-mesh for the density and further k-points of its own for the field's response): 2.0 min on 16 vCPUs (AMD EPYC).", "phono3py and FourPhonon, phonon Boltzmann transport with three-phonon scattering and randomly sampled four-phonon processes, after a fit of force constants to given forces (22 atoms, 375 three-phonon q-points): 5.5 min on 16 vCPUs (AMD EPYC).", "Together these used 7.7 vCPU-hours."]}}